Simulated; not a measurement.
{"formula": "BaAg4In2", "space_group": "I4/mcm", "property": "electric field gradients and quadrupole couplings", "method": {"name": "r²SCAN", "program": "dft", "known_error": "In our tests on 74 crystals, 83 quadrupole couplings of various elements lay typically 10% from the measured ones, and within 25% four times in five, though small ones can be far off."}, "notes": ["The gradients are for atoms at rest. Vzz is the tensor's principal value of largest size. A coupling is the size of eQVzz/h, for the isotope's tabulated quadrupole moment Q (Stone, IAEA, INDC(NDS)-0833, 2021).", "Spin–orbit coupling is left out, which can move the gradients at and beside In. In our tests it moved some heavy elements' by next to nothing, and Bi's in Bi₂Se₃ by over half."], "caution": "Some of these results are doubtful; see the notes after them.", "values": {"sites": {"Ba": {"Vzz_1e21_V_per_m2": 15.7, "asymmetry": 0.0, "isotope": "137Ba", "quadrupole_coupling_size_MHz": 89.7, "highest_NQR_line_MHz": 44.8}, "Ag": {"Vzz_1e21_V_per_m2": -5.08, "asymmetry": 0.59}, "In": {"Vzz_1e21_V_per_m2": -9.02, "asymmetry": 0.09, "Vzz_axis": "along c (towards a neighbouring Ag)", "isotope": "115In", "quadrupole_coupling_size_MHz": 168, "highest_NQR_line_MHz": 28.1}}}, "structure": {"cell": {"a": 8.817, "c": 8.528}, "sites": [["Ba", "4a", 0, 0, 0.25], ["Ag", "16l", 0.1429, 0.6429, 0.1644], ["In", "8h", 0.3456, 0.8456, 0]], "relaxed_in": "r²SCAN", "starting_structure": "a calculated one from the Alexandria database"}, "ground_state": {"method": "r²SCAN", "program": "dft", "energy_above_hull_meV_per_atom": 31, "magnetic_order": "none"}, "notes_on_the_results": {"notes": ["By Löwdin's projections, In's p orbital along the axis of Vzz holds 0.96 electrons, and the two across it 0.82 each on average. These counts move charge from anions to cations, so they compare only between sites with like neighbours, and to about 0.03 electron. In our tests an imbalance of under 0.2 electron followed the gradient poorly.", "At Ba and Ag, a coarser mesh of k-points may change the gradient by up to a quarter, or by 0.04 × 10²¹ V/m² where it is small."]}, "run_times": {"this_property": ["r²SCAN single point with electric field gradients (14 atoms, 576 k-points): 16 s on 16 vCPUs (AMD EPYC).", "r²SCAN single point with electric field gradients (14 atoms, 256 k-points): 39 s on 4 vCPUs (Intel Xeon).", "r²SCAN single point (14 atoms, 256 k-points): 46 s on 4 vCPUs (Intel Xeon).", "Together these used 9.9 vCPU-minutes."]}}